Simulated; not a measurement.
{"material": "amorphous Si₀.₈Zr₀.₂O₂ on monolayer WSe₂", "family": "amorphous insulators on monolayer channels", "design": {"channel": "WSe2", "host": "Si", "guest": "Zr", "share": 0.2, "nitrogen": 0}, "what": "band alignment of amorphous Si₀.₈Zr₀.₂O₂ and monolayer WSe₂, as the mean of 16 stacks", "method": "A stack is periodic, with one perfect trigonal prismatic sheet of 12 formula units between the two faces of a film of the insulator. The film was melted and quenched alone by the learned potential PET-MAD, with every mass set to 25 u, and four hydrogens on each face, which extra anions balance (two H₂O in an oxide). Restraints kept it within 21 Å, the anions apart, and each hydrogen on an anion near its face. That potential, with D3's dispersion, laid the sheet on the film and set the stack's height. Then r²SCAN+rVV10 relaxed its atoms for up to about eight steps at Γ, and r²SCAN at one other k-point lined up the sheet and the film's middle by the potentials at their atoms. The insulator's edges are medians over 6 cells of the glass alone, which PET-MAD quenched and r²SCAN relaxed. They are from PBE0 with 1/ε∞ of exact exchange, in one snapshot of PET-MAD's zero-point and 300 K vibrations. The sheet is cut from the 2H crystal, as r²SCAN+rVV10 relaxes that. Its edges are the free sheet's in HSE06, each moved as spin–orbit coupling moves r²SCAN's. The code is our DFT code, but for the crystal, the spin–orbit shifts and the glass's ε∞, which are VASP's. The optical permittivity is from r²SCAN in VASP.", "check_against_measurements": {"summary": "This method failed its check, against 20 barriers for holes by photoemission on MoS₂ and WS₂ of one or more layers. A change of insulator was 1.31 eV off (root mean square), where 0.5 was allowed and predicting no change gives 1.28. The values were 1.0 eV off, and the worst, one each of TiO₂ and ZnO, 2.5 eV. Three changes of channel on silica were 0.95 eV off, against 0.57. Six conduction edges by internal photoemission were from 0.4 eV too low to 1.4 eV too high. These figures are from before hydrogen was tethered to the anions in the melt. The channel's gap, which the barrier for electrons subtracts, is unchecked, as are the density, the permittivity and the bonds.", "properties": {}}, "caveats": ["The barriers rest on the dipoles of the film's faces, which the potential and the assumed amount of hydrogen set, and the standard errors leave that out. The potential feels no long-range field, and nothing keeps a film unpolarised. So a stack's barriers are for the film's middle, between faces whose own can differ by 2 eV. An insulator that is grown on a sheet may meet it quite differently, and its screening of the sheet's gap isn't included.", "A stack has a gap if r²SCAN gives it over 0.3 eV at its one k-point. The others are averaged in, and the mean is unsound if they are the majority.", "By our own rule, a cell is partly crystallised if its cations' strongest Bragg peak is over half a perfect crystal's. Glassy ones have 0.15 to 0.4 of it, and some lie between.", "The hybrid's gaps of these glasses can miss those of real films by about 2 eV either way. Silica's is 9.9 eV against a measured 8.9 (Afanas'ev and Stesmans, 2000).", "The quick quench leaves defects in some films, such as molecules of water, or silicon with under four anions."], "against_photoemission": "This very pair wasn't compared. In the check's SiO₂ on multilayer WSe₂, the insulator's conduction edge over the channel's valence edge is 0.41 eV below one group's measured value. This design may miss by another amount.", "percent_of_stacks_with_a_gap": 100.0, "channel_gap_ev": 1.763, "values": {"electron_barrier_ev": 2.166, "hole_barrier_ev": 5.052, "insulator_gap_ev": 8.981, "density_g_cm3": 2.627, "optical_permittivity": 2.398}, "standard_errors_of_sampling": {"electron_barrier_ev": 0.157, "hole_barrier_ev": 0.157, "insulator_gap_ev": 0.105, "density_g_cm3": 0.036, "optical_permittivity": 0.027}, "standard_deviation_between_stacks_ev": 0.431, "with_the_glass_edges_from": {"r2scan": {"electron_barrier_ev": 0.926, "hole_barrier_ev": 2.891}, "hse06": {"electron_barrier_ev": 1.178, "hole_barrier_ev": 3.719}, "dielectric_dependent_pbe0_at_rest": {"electron_barrier_ev": 2.121, "hole_barrier_ev": 5.189}}, "partly_crystallised_but_counted_with_the_rest": {"stacks": "0 of 16", "cells_of_the_glass": "0 of 6"}, "estimate_for_four_sheets": {"how": "No such stack was calculated. Four free sheets' edges are placed by the potentials at their outermost sheet's atoms, in the monolayer's line-up. They are from a 6×6 k-mesh, which can widen the gap by about 0.1 eV.", "electron_barrier_ev": 2.282, "hole_barrier_ev": 5.109, "channel_gap_ev": 1.59}, "definitions": "The barrier for holes is the channel's valence edge less the insulator's, and that for electrons is the insulator's conduction edge less the channel's. By our own rule, the glass's valence edge passes over one filled level for every 20 anions, which in oxides usually puts it 0.2 to 0.7 eV under the highest, and with nitrogen can put it further. Its conduction edge passes over up to as many empty levels that are spread over fewer than ten atoms.", "run_times": ["r²SCAN and HSE06 on the channel in our DFT code, 2 runs (3 to 12 atoms): 24 to 45 s each on 16 vCPUs (AMD EPYC, Intel Xeon).", "melt, quench and vibrations of the glass with PET-MAD, 6 runs (105 atoms): 2,096 to 2,919 s each on 4 vCPUs (AMD EPYC).", "r²SCAN relaxation of the glass in our DFT code, 6 runs (105 atoms): 147 to 298 s each on 16 vCPUs (AMD EPYC, Intel Xeon).", "levels of the glass in our DFT code, once with HSE06 and twice with dielectric-dependent PBE0, 6 runs (105 atoms): 172 to 448 s each on 16 vCPUs (AMD EPYC, Intel Xeon).", "melt and quench of the film with PET-MAD, 16 runs (147 atoms): 1,331 to 2,833 s each on 4 vCPUs (AMD EPYC, Intel Xeon).", "relaxation of the sheet on the film with PET-MAD and D3, 16 runs (183 atoms): 484 to 774 s each on 4 vCPUs (AMD EPYC).", "r²SCAN+rVV10 relaxation of the stack in our DFT code, 16 runs (183 atoms): 76 to 252 s each on 16 vCPUs (AMD EPYC, Intel Xeon)."]}